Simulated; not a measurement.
{"formula": "LiPuI3", "space_group": "P2_1/m", "property": "band gap", "method": {"name": "HSE06, without phonons or spin–orbit coupling", "program": "dft", "known_error": "We have no test on such magnets, and in our tests on four magnetic dioxides of actinides HSE06 missed the measured gap by 0.3 eV on average."}, "notes": ["Spin–orbit coupling, which is left out, splits the 5f bands of plutonium, and may change this gap markedly.", "HSE06 with spin–orbit coupling isn't set up here for magnets.", "The remaining notes are on the crystal's structure and ground state.", "A partly filled 5f shell has several states in r²SCAN, and a calculation can end in one that is up to 0.1 eV per atom above the lowest, with another gap and another ranking of the magnetic orders. In our tests, r²SCAN put plutonium's dihalides, Pu₂Cl₅ and Pu₂Br₅ 50 to 150 meV per atom below mixtures of the metal and the trihalide. That is doubtful, since a study of the phase diagram of Pu and PuCl₃ found no lower chloride (Los Alamos report LADC-5728).", "r²SCAN puts the filled 5f levels of plutonium too high and the empty ones too low, so the real gap may be much wider than r²SCAN's, as it was by 1.5 to 2 eV in our tests of three dioxides.", "The ground state's two gaps alone don't show whether spin–orbit coupling has inverted the bands.", "r²SCAN+rVV10 can choose the wrong magnetic order, or give one to a crystal that really has none."], "caution": "Some of these results are doubtful; see the notes after them.", "values": {"band_gap_eV": 0.47, "gap_type": "direct", "valence_top_at": "Γ", "conduction_bottom_at": "Γ", "least_direct_gap_eV": 0.47, "band_gap_with_spin_orbit_eV": null}, "structure": {"cell": {"a": 7.997, "b": 4.315, "c": 10.562, "beta": 93.36}, "sites": [["Li", "2e", 0.1158, 0.25, 0.4024], ["Pu", "2e", 0.4246, 0.25, 0.8554], ["I", "2e", 0.0808, 0.25, 0.6662], ["I", "2e", 0.4388, 0.25, 0.3349], ["I", "2e", 0.7807, 0.25, -0.0033]], "relaxed_in": "r²SCAN+rVV10", "starting_structure": "a calculated one from the Alexandria database"}, "ground_state": {"method": "r²SCAN+rVV10", "program": "dft", "energy_above_hull_meV_per_atom": 49, "band_gap_eV": 0.11, "band_gap_with_spin_orbit_eV": 0.24, "magnetic_order": "ferromagnetic", "kind_of_order_is_decided_in_this_method": false}, "notes_on_the_results": {"notes": ["Both edges belong to the majority spin.", "HSE06's state is the lower of two that were found with the d or f orbitals filled differently, by 2 meV per atom.", "The remaining notes are on the crystal's structure and ground state.", "The ground state's moments on plutonium are the spins alone, without the orbital moments that spin–orbit coupling brings. The real moments on plutonium, and their order, may be quite different, or they may vanish.", "The magnetic order is undecided, since the lowest states are too close to rank with confidence."]}, "run_times": {"this_property": ["HSE06 single point with band energies, 3 runs (10 atoms, 30 k-points, spin-polarised): from 15 min to 39 min (both of those: bands at 7 k-points) on 16 vCPUs (Intel Xeon), summing to 73 min.", "PBEsol+U single point, 2 runs (10 atoms, 8 k-points, spin-polarised): 42 s to 3.5 min each on 4 vCPUs (Intel Xeon).", "PBEsol+U search for the lowest filling of the orbitals (10 atoms, 8 k-points, spin-polarised, light settings): 3.7 min on 4 vCPUs (Intel Xeon).", "Together these used 20 vCPU-hours."]}}